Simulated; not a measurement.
{"material": "SrSnO₃/KTa₀.₅Nb₀.₅O₃ on SrSnO₃(001)", "family": "junctions of perovskite oxides", "design": {"substrate": "SrSnO3", "face": "001", "first": "SrSnO3", "second": "KTa0.5Nb0.5O3"}, "junction": "SrSnO₃/KTa₀.₅Nb₀.₅O₃ on SrSnO₃(001)", "structure": "perovskite", "substrate": "SrSnO₃", "face": "(001)", "method": {"program": "dft", "version": "0.2.0 for most permittivities and relaxations of superlattices", "settings": "PAW at 520 eV. Each layer is relaxed in r²SCAN as a strained bulk crystal. Its band edges are those of a dielectric-dependent hybrid, which is PBE0 with its share of exact exchange set once to the inverse of the layer's electronic permittivity in r²SCAN. r²SCAN adds the shifts from a finer k-mesh and from spin–orbit coupling. The potentials at the atoms of an r²SCAN superlattice line up the two layers, whose middles are held while the interfaces relax, and the barriers are the mean of its two interfaces'."}, "check_against_measurements": {"summary": "The barrier for holes was compared with five measured junctions (Schafranek et al., 2011; Treske et al., 2015; Baniecki et al., 2017; Kim et al., 2019; Hoffmann et al., 2026), which are too few for a verdict. Two of the five are photoemission values that their authors think 0.3 and 0.4 eV too small, and two more junctions were left out since laboratories disagree. Its mean error was 0.58 eV in a value, more than the measured values' mean size of 0.34 eV, and 0.43 eV in a change between two junctions, which beats predicting no change (0.73 eV) only through one of the five. Two barriers calculated as 1.1 eV were measured as 0.16 and 0.30 eV, and one calculated as −0.54 eV as 0.15 eV. HSE06, which hadn't been chosen beforehand, did better on the same five, with 0.37 eV in a value and 0.16 eV in a change. The barrier for electrons did worse than predicting no change, with a mean error of 1.2 eV on six junctions, whose values were derived from valence offsets and gaps, or from tunnelling fits that their authors call underestimates (Kim et al., 2017 and 2019; Cho et al., 2021). Alloys and the gaps are unchecked.", "properties": {"barrier for holes": {"bar": "missed, with too few cases, an error in a change of 0.43 eV, against a bar of 0.35 and 0.73 for predicting no change, and an error in a value of 0.58 eV, against a bar of 0.17", "least_change_taken_as_resolved": "0.75 eV"}}, "failed": {"barrier for electrons": "an error in a change of 0.83 eV, against a bar of 0.13 and 0.27 for predicting no change"}}, "warnings": "An alloy is one small ordered cell, the interfaces are undoped, and the atoms don't vibrate. Whether a layer could be grown, or would relax its strain, separate or take another structure, is untested. Each bulk layer keeps a centre of inversion, so a ferroelectric is calculated unpolarised. The superlattice's free planes can polarise. In five junctions with a titanate, barring their moves in the plane changed the r²SCAN line-up by up to 0.05 eV. Relaxed in the DFT code's r²SCAN, eleven alloys' lattice constants lay from 0.1% below to 0.8% above the interpolated ones, so an alloy's strains can be out by that much. Two B cations in equal amounts are in rock-salt order, whose gap may be far from a random alloy's. The layers share an AO plane at one interface and a BO₂ plane at the other, and the barriers are the mean of the two. Those planes leave no charge even where the cations' valences differ, so any electron gas is left out.", "definitions": "The barrier for electrons is the second layer's conduction edge less the first's, and that for holes is the first's valence edge less the second's. Of the four methods, the last is the result, and the only one that the check against measurements speaks of. The substrate only sets the lattice in the plane. Strain is positive under tension, against a lattice that in an alloy is interpolated linearly between calculated ones.", "barriers_from_the_first_layer_into_the_second_eV": {"r²SCAN": {"electrons": -0.354, "holes": -0.128}, "HSE06": {"electrons": -0.235, "holes": -0.251}, "dielectric-dependent hybrid": {"electrons": -0.379, "holes": -0.642}, "that hybrid with spin–orbit coupling": {"electrons": -0.458, "holes": -0.642}}, "calculated_alignment": "straddling (type I)", "layers": [{"material": "SrSnO₃", "is_an_ordered_model_of_an_alloy": false, "strains_along_the_cell_vectors_in_the_plane_percent": [0.0, 0.0], "principal_strains_in_the_plane_percent": [0.0, 0.0], "strain_along_the_growth_percent": -0.06, "mean_bonds_A": {"Sn–O": 2.06}, "mean_B_O_B_angles_degrees": {"in the plane": 158.3, "across the plane": 158.1}, "electronic_permittivity_r2scan": 3.98, "share_of_exact_exchange": 0.251, "orbitals_of_the_edges_r2scan": {"valence": {"O 2p": 0.992, "Sr 4p": 0.006}, "conduction": {"O 2s": 0.236, "O 2p": 0.208, "Sn 5s": 0.456, "Sr 4s": 0.007, "Sr 5s": 0.092}}, "gap_eV": {"r²SCAN": 2.631, "HSE06": 3.542, "dielectric-dependent hybrid": 4.276, "that hybrid with spin–orbit coupling": 4.281}, "structure_before_relaxing_A": {"symbols": ["O", "O", "O", "O", "O", "O", "O", "O", "O", "O", "O", "O", "Sn", "Sn", "Sn", "Sn", "Sr", "Sr", "Sr", "Sr"], "cell": [[5.723, 0.0, 0.0], [0.0, 5.723, 0.0], [0.0, 0.0, 8.094]], "positions": [[1.287675, 1.573825, -0.202339], [4.149175, 1.287675, 0.202339], [1.573825, 4.435325, -0.202339], [4.435325, 4.149175, 0.202339], [0.286166, 0.0, 2.0235], [2.575334, 2.8615, 2.0235], [1.287675, 1.573825, 4.249339], [4.149175, 1.287675, 3.844661], [1.573825, 4.435325, 4.249339], [4.435325, 4.149175, 3.844661], [-0.286166, 0.0, 6.0705], [3.147666, 2.8615, 6.0705], [0.0, 0.0, 0.0], [2.8615, 2.8615, 0.0], [0.0, 0.0, 4.047], [2.8615, 2.8615, 4.047], [2.8615, 0.0, 2.0235], [0.0, 2.8615, 2.0235], [2.8615, 0.0, 6.0705], [0.0, 2.8615, 6.0705]]}, "structure_after_relaxing_A": {"symbols": ["O", "O", "O", "O", "O", "O", "O", "O", "O", "O", "O", "O", "Sn", "Sn", "Sn", "Sn", "Sr", "Sr", "Sr", "Sr"], "cell": [[5.723, 0.0, 0.0], [0.0, 5.723, 0.0], [0.0, 0.0, 8.089537]], "positions": [[1.243903, 1.615774, 7.803698], [4.105403, 1.245726, 0.285839], [1.617597, 4.477274, 7.803698], [4.479097, 4.107226, 0.285839], [0.38416, 0.076092, 2.022384], [2.47734, 2.937592, 2.022384], [1.243903, 1.615774, 4.330608], [4.105403, 1.245726, 3.758929], [1.617597, 4.477274, 4.330608], [4.479097, 4.107226, 3.758929], [5.33884, -0.076092, 6.067153], [3.24566, 2.785408, 6.067153], [0.0, 0.0, -0.0], [2.8615, 2.8615, -0.0], [-0.0, 0.0, 4.044769], [2.8615, 2.8615, 4.044769], [2.892675, -0.151391, 2.022384], [-0.031175, 2.710109, 2.022384], [2.830325, 0.151391, 6.067153], [0.031175, 3.012891, 6.067153]]}}, {"material": "KTa₀.₅Nb₀.₅O₃", "is_an_ordered_model_of_an_alloy": true, "strains_along_the_cell_vectors_in_the_plane_percent": [1.35, 1.35], "principal_strains_in_the_plane_percent": [1.35, 1.35], "strain_along_the_growth_percent": -0.47, "mean_bonds_A": {"Ta–O": 2.009, "Nb–O": 2.014}, "mean_B_O_B_angles_degrees": {"in the plane": 180.0, "across the plane": 180.0}, "electronic_permittivity_r2scan": 5.36, "share_of_exact_exchange": 0.186, "orbitals_of_the_edges_r2scan": {"valence": {"O 2p": 1.0}, "conduction": {"O 2p": 0.005, "Ta 5d": 0.418, "Nb 4d": 0.577}}, "gap_eV": {"r²SCAN": 2.148, "HSE06": 3.056, "dielectric-dependent hybrid": 3.255, "that hybrid with spin–orbit coupling": 3.181}, "structure_before_relaxing_A": {"symbols": ["O", "O", "O", "O", "O", "O", "O", "O", "O", "O", "O", "O", "Ta", "Nb", "Nb", "Ta", "K", "K", "K", "K"], "cell": [[5.723, 0.0, 0.0], [0.0, 5.723, 0.0], [0.0, 0.0, 7.922199]], "positions": [[1.287675, 1.573825, -0.198057], [4.149175, 1.287675, 0.198057], [1.573825, 4.435325, -0.198057], [4.435325, 4.149175, 0.198057], [0.286148, 0.0, 1.98055], [2.575352, 2.8615, 1.98055], [1.287675, 1.573825, 4.159156], [4.149175, 1.287675, 3.763043], [1.573825, 4.435325, 4.159156], [4.435325, 4.149175, 3.763043], [-0.286148, 0.0, 5.941649], [3.147648, 2.8615, 5.941649], [0.0, 0.0, 0.0], [2.8615, 2.8615, 0.0], [0.0, 0.0, 3.961099], [2.8615, 2.8615, 3.961099], [2.8615, 0.0, 1.98055], [0.0, 2.8615, 1.98055], [2.8615, 0.0, 5.941649], [0.0, 2.8615, 5.941649]]}, "structure_after_relaxing_A": {"symbols": ["O", "O", "O", "O", "O", "O", "O", "O", "O", "O", "O", "O", "Ta", "Nb", "Nb", "Ta", "K", "K", "K", "K"], "cell": [[5.723, 0.0, 0.0], [0.0, 5.723, 0.0], [0.000162, 0.0, 7.948472]], "positions": [[1.428166, 1.427824, 7.948138], [4.295034, 1.428014, 0.000343], [1.428128, 4.294986, 7.948129], [4.294996, 4.295176, 0.000335], [0.000664, -8.1e-05, 1.988366], [2.860917, 2.861419, 1.985871], [1.433615, 1.433486, 3.974579], [4.289585, 1.433676, 3.973902], [1.433577, 4.289324, 3.974571], [4.289547, 4.289514, 3.973893], [5.722498, 8.1e-05, 5.960107], [2.862245, 2.861581, 5.962602], [-0.0, 0.0, -0.0], [2.8615, 2.8615, 0.0], [8.1e-05, 0.0, 3.974236], [2.861581, 2.8615, 3.974236], [2.861644, 3e-06, 1.987161], [-6.2e-05, 2.861503, 1.987076], [2.861519, -3e-06, 5.961312], [0.000225, 2.861497, 5.961397]]}}], "superlattice": {"thicknesses_A": {"KTa₀.₅Nb₀.₅O₃": 21.9, "SrSnO₃": 26.3}, "atoms_held": [1, 3, 6, 8, 11, 14, 17, 20, 23, 26, 29, 31, 34, 36, 39, 42, 45, 48, 51, 53, 56, 59, 63, 66, 70, 73, 76, 79, 82, 85, 89, 92, 95, 98, 102, 105, 108, 111, 115, 118], "structure_before_relaxing_A": {"symbols": ["O", "O", "O", "O", "O", "O", "O", "O", "O", "O", "O", "O", "O", "O", "O", "O", "O", "O", "O", "O", "O", "O", "O", "O", "O", "O", "O", "O", "O", "O", "O", "O", "O", "Ta", "Ta", "Ta", "Nb", "Nb", "Nb", "Nb", "Nb", "Ta", "Ta", "Ta", "K", "K", "K", "K", "K", "K", "K", "K", "K", "K", "K", "O", "O", "O", "O", "O", "O", "O", "O", "O", "O", "O", "O", "O", "O", "O", "O", "O", "O", "O", "O", "O", "O", "O", "O", "O", "O", "O", "O", "O", "O", "O", "O", "O", "O", "O", "O", "O", "O", "O", "Sn", "Sn", "Sn", "Sn", "Sn", "Sn", "Sn", "Sn", "Sn", "Sn", "Sn", "Sn", "Sn", "Sr", "Sr", "Sr", "Sr", "Sr", "Sr", "Sr", "Sr", "Sr", "Sr", "Sr", "Sr", "Sr"], "cell": [[5.723, 0.0, 0.0], [0.0, 5.723, 0.0], [0.000446, 0.0, 48.149293]], "positions": [[1.428449, 1.427824, 48.148959], [1.428166, 1.427824, 7.948138], [1.428328, 1.427824, 15.89661], [4.295196, 1.428014, 7.948815], [4.295358, 1.428014, 15.897287], [1.428411, 4.294986, 48.14895], [1.428128, 4.294986, 7.948129], [1.42829, 4.294986, 15.896601], [4.295158, 4.295176, 7.948807], [4.29532, 4.295176, 15.897279], [0.000664, 5.722919, 1.988366], [0.000826, 5.722919, 9.936838], [0.000988, 5.722919, 17.88531], [2.860917, 2.861419, 1.985871], [2.861079, 2.861419, 9.934343], [2.861241, 2.861419, 17.882815], [1.433615, 1.433486, 3.974579], [1.433777, 1.433486, 11.923051], [1.433939, 1.433486, 19.871523], [4.289585, 1.433676, 3.973902], [4.289747, 1.433676, 11.922374], [4.289909, 1.433676, 19.870846], [1.433577, 4.289324, 3.974571], [1.433739, 4.289324, 11.923043], [1.433901, 4.289324, 19.871515], [4.289547, 4.289514, 3.973893], [4.289709, 4.289514, 11.922365], [4.289871, 4.289514, 19.870837], [5.722498, 8.1e-05, 5.960107], [5.72266, 8.1e-05, 13.908579], [2.862245, 2.861581, 5.962602], [2.862407, 2.861581, 13.911074], [2.862569, 2.861581, 21.859546], [-0.0, 0.0, -0.0], [0.000162, 0.0, 7.948472], [0.000324, 0.0, 15.896944], [2.861662, 2.8615, 7.948472], [2.861824, 2.8615, 15.896944], [8.1e-05, 0.0, 3.974236], [0.000243, 0.0, 11.922708], [0.000405, 0.0, 19.87118], [2.861581, 2.8615, 3.974236], [2.861743, 2.8615, 11.922708], [2.861905, 2.8615, 19.87118], [2.861644, 3e-06, 1.987161], [2.861806, 3e-06, 9.935633], [2.861968, 3e-06, 17.884105], [5.722938, 2.861503, 1.987076], [0.0001, 2.861503, 9.935548], [0.000262, 2.861503, 17.88402], [2.861519, 5.722997, 5.961312], [2.861681, 5.722997, 13.909784], [0.000225, 2.861497, 5.961397], [0.000387, 2.861497, 13.909869], [0.000549, 2.861497, 21.858341], [1.244348, 1.615774, 23.594843], [1.244348, 1.615774, 31.68438], [1.244348, 1.615774, 39.773917], [4.105848, 1.245726, 24.166521], [4.105848, 1.245726, 32.256058], [4.105848, 1.245726, 40.345595], [4.105403, 1.245726, 0.285839], [1.618042, 4.477274, 23.594843], [1.618042, 4.477274, 31.68438], [1.618042, 4.477274, 39.773917], [4.479542, 4.107226, 24.166521], [4.479542, 4.107226, 32.256058], [4.479542, 4.107226, 40.345595], [4.479097, 4.107226, 0.285839], [0.384606, 0.076092, 25.903066], [0.384605, 0.076092, 33.992603], [0.384606, 0.076092, 42.08214], [2.477785, 2.937592, 25.903066], [2.477785, 2.937592, 33.992603], [2.477785, 2.937592, 42.08214], [1.244348, 1.615774, 28.21129], [1.244348, 1.615774, 36.300827], [1.244348, 1.615774, 44.390364], [4.105848, 1.245726, 27.639611], [4.105848, 1.245726, 35.729148], [4.105848, 1.245726, 43.818685], [1.618042, 4.477274, 28.21129], [1.618042, 4.477274, 36.300827], [1.618042, 4.477274, 44.390364], [4.479542, 4.107226, 27.639611], [4.479542, 4.107226, 35.729148], [4.479542, 4.107226, 43.818685], [5.339286, 5.646908, 21.858298], [5.339286, 5.646908, 29.947835], [5.339286, 5.646908, 38.037372], [5.339286, 5.646908, 46.126909], [3.246105, 2.785408, 29.947835], [3.246105, 2.785408, 38.037372], [3.246106, 2.785408, 46.126909], [0.000446, -0.0, 23.880682], [0.000446, -0.0, 31.970219], [0.000446, -0.0, 40.059756], [2.861946, 2.8615, 23.880682], [2.861945, 2.8615, 31.970219], [2.861946, 2.8615, 40.059756], [2.8615, 2.8615, -0.0], [0.000446, -0.0, 27.925451], [0.000446, -0.0, 36.014988], [0.000446, -0.0, 44.104525], [2.861946, 2.8615, 27.925451], [2.861945, 2.8615, 36.014988], [2.861946, 2.8615, 44.104525], [2.89312, 5.571609, 25.903066], [2.89312, 5.571609, 33.992603], [2.89312, 5.571609, 42.08214], [5.69227, 2.710109, 25.903066], [5.692271, 2.710109, 33.992603], [5.69227, 2.710109, 42.08214], [2.830771, 0.151391, 21.858298], [2.83077, 0.151391, 29.947835], [2.830771, 0.151391, 38.037372], [2.830771, 0.151391, 46.126909], [0.031621, 3.012891, 29.947835], [0.031621, 3.012891, 38.037372], [0.031621, 3.012891, 46.126909]]}, "structure_after_relaxing_A": {"symbols": ["O", "O", "O", "O", "O", "O", "O", "O", "O", "O", "O", "O", "O", "O", "O", "O", "O", "O", "O", "O", "O", "O", "O", "O", "O", "O", "O", "O", "O", "O", "O", "O", "O", "Ta", "Ta", "Ta", "Nb", "Nb", "Nb", "Nb", "Nb", "Ta", "Ta", "Ta", "K", "K", "K", "K", "K", "K", "K", "K", "K", "K", "K", "O", "O", "O", "O", "O", "O", "O", "O", "O", "O", "O", "O", "O", "O", "O", "O", "O", "O", "O", "O", "O", "O", "O", "O", "O", "O", "O", "O", "O", "O", "O", "O", "O", "O", "O", "O", "O", "O", "O", "Sn", "Sn", "Sn", "Sn", "Sn", "Sn", "Sn", "Sn", "Sn", "Sn", "Sn", "Sn", "Sn", "Sr", "Sr", "Sr", "Sr", "Sr", "Sr", "Sr", "Sr", "Sr", "Sr", "Sr", "Sr", "Sr"], "cell": [[5.723, 0.0, 0.0], [0.0, 5.723, 0.0], [0.000446, 0.0, 48.149293]], "positions": [[1.40585, 1.410811, 47.939084], [1.428166, 1.427824, 7.948138], [1.396049, 1.420932, 15.887847], [4.295196, 1.428014, 7.948815], [4.266074, 1.444906, 15.90468], [1.405497, 4.336186, 47.933857], [1.428128, 4.294986, 7.948129], [1.398718, 4.309717, 15.887521], [4.295158, 4.295176, 7.948807], [4.260652, 4.284275, 15.907359], [0.086213, 5.727866, 1.974116], [0.000826, 5.722919, 9.936838], [0.011231, 5.712329, 17.881191], [2.820421, 2.868746, 2.029238], [2.861079, 2.861419, 9.934343], [2.808888, 2.845702, 17.879342], [1.458396, 1.446486, 4.009047], [1.433777, 1.433486, 11.923051], [1.445595, 1.385018, 19.940289], [4.327374, 1.419629, 3.961077], [4.289747, 1.433676, 11.922374], [4.284751, 1.403702, 19.80996], [1.458254, 4.287054, 4.010266], [1.433739, 4.289324, 11.923043], [1.474612, 4.30024, 19.946302], [4.32665, 4.314708, 3.961748], [4.289709, 4.289514, 11.922365], [4.271494, 4.286861, 19.819805], [5.725361, 0.003129, 5.964631], [5.72266, 8.1e-05, 13.908579], [2.894528, 2.864062, 5.970605], [2.862407, 2.861581, 13.911074], [3.004087, 2.793919, 21.796859], [-0.027748, 0.019301, 0.010671], [0.000162, 0.0, 7.948472], [0.12972, 0.006714, 15.893789], [2.861662, 2.8615, 7.948472], [2.992063, 2.866459, 15.894851], [-0.127004, 0.005553, 3.988287], [0.000243, 0.0, 11.922708], [-0.010068, 0.128789, 19.871551], [2.72369, 2.867168, 3.968058], [2.861743, 2.8615, 11.922708], [2.879118, 2.989082, 19.869659], [2.826509, 0.010227, 1.992088], [2.861806, 3e-06, 9.935633], [2.888033, 0.034049, 17.860617], [5.687921, 2.873717, 1.992914], [0.0001, 2.861503, 9.935548], [0.041553, 2.902063, 17.877441], [2.828793, 5.725568, 5.975668], [2.861681, 5.722997, 13.909784], [-0.033806, 2.864193, 5.974369], [0.000387, 2.861497, 13.909869], [0.013206, 2.924331, 21.894337], [1.329305, 1.531415, 23.704739], [1.244348, 1.615774, 31.68438], [1.241948, 1.61815, 39.78391], [4.136625, 1.24487, 24.050993], [4.105848, 1.245726, 32.256058], [4.103511, 1.241597, 40.348292], [4.337596, 1.420928, 0.01369], [1.66398, 4.492446, 23.664849], [1.618042, 4.477274, 31.68438], [1.621684, 4.47918, 39.783018], [4.446513, 4.139928, 24.116935], [4.479542, 4.107226, 32.256058], [4.483239, 4.102983, 40.348079], [4.319915, 4.342673, 0.008293], [0.343907, 0.049497, 25.910346], [0.384605, 0.076092, 33.992603], [0.36453, 0.068025, 42.080586], [2.518669, 2.926052, 25.906468], [2.477785, 2.937592, 33.992603], [2.502297, 2.93198, 42.083739], [1.239914, 1.620884, 28.193671], [1.244348, 1.615774, 36.300827], [1.20477, 1.647334, 44.347951], [4.099631, 1.234749, 27.643336], [4.105848, 1.245726, 35.729148], [4.078798, 1.205622, 43.887286], [1.62818, 4.48258, 28.203009], [1.618042, 4.477274, 36.300827], [1.656866, 4.509524, 44.353849], [4.49863, 4.087672, 27.654093], [4.479542, 4.107226, 35.729148], [4.510485, 4.071383, 43.892549], [5.540256, 5.702725, 21.797363], [5.342569, 5.64866, 29.950431], [5.339286, 5.646908, 38.037372], [5.489834, 5.702418, 46.144381], [3.243914, 2.781189, 29.950616], [3.246105, 2.785408, 38.037372], [3.141909, 2.81885, 46.126727], [0.031669, -0.024926, 23.885114], [0.000446, 0.0, 31.970219], [-0.001969, -0.001236, 40.05694], [2.857827, 2.853851, 23.882905], [2.861945, 2.8615, 31.970219], [2.865687, 2.860327, 40.057755], [2.861457, 2.880674, 0.005365], [-0.002712, -0.003196, 27.928161], [0.000446, 0.0, 36.014988], [0.015822, -0.011369, 44.101866], [2.869779, 2.862713, 27.926789], [2.861945, 2.8615, 36.014988], [2.849065, 2.849565, 44.106355], [2.883557, 5.596714, 25.872132], [2.89312, 5.571609, 33.992603], [2.889669, 5.569147, 42.089956], [5.706338, 2.717231, 25.881146], [5.692271, 2.710109, 33.992603], [5.697888, 2.708209, 42.091108], [2.865554, 0.119337, 21.91999], [2.83086, 0.152212, 29.94161], [2.830771, 0.151391, 38.037372], [2.871352, 0.070495, 46.161246], [0.033308, 3.011331, 29.939076], [0.031621, 3.012891, 38.037372], [-0.009902, 2.927146, 46.162814]]}}, "run_times": ["r²SCAN relaxation of a strained layer in the DFT code, 4 runs (20 atoms): 23 to 39 s each on 16 vCPUs (AMD EPYC).", "r²SCAN bands and permittivity of a strained layer in the DFT code, 2 runs (20 atoms): 63 to 68 s each on 16 vCPUs (AMD EPYC).", "r²SCAN, HSE06, dielectric-dependent hybrid and spin–orbit levels of a strained layer in the DFT code, 2 runs (20 atoms): 159 to 184 s each on 16 vCPUs (Intel Xeon).", "r²SCAN relaxation of the superlattice (120 atoms): 397 s on 16 vCPUs (Intel Xeon)."]}